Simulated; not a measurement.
{"formula": "La2YO3", "space_group": "P-3m1", "property": "optical response and colour of a metal", "method": {"name": "r²SCAN", "program": "dft", "known_error": "In our tests on 21 metals, its reflectance near 633 nm missed the measured one by 4 percentage points in the median, but by 19 to 28 in copper, TiN and AuAl₂, and in an earlier test by 38 in VN."}, "notes": ["The spectrum is that of independent particles, without local fields or spin–orbit coupling. The free electrons' damping isn't calculated, but taken as 0.1 eV. The transitions between bands are smeared by 0.1 eV, and their lifetimes, which would smooth peaks and dips, are left out.", "A reflectance is a flat surface's at normal incidence, and the colour is that of its mirror reflection in daylight. They and ε are means over polarisations. The film is free-standing and has that mean ε, and the sunlight is AM1.5G. The sphere is far smaller than the wavelength, and a value for a range is a mean over photon energy.", "r²SCAN misplaces the f levels of La, so the transitions from or to them are unreliable.", "The lowest plasmon is taken as the first energy at which ε₁ rises through zero with an ε₂ under 2, or under 5 if that zero is sharp. The strongest peak of energy loss can lie far higher. Over 8 eV ε₁ often grazes zero, so the plasmon can be many eV wide, and another zero could have counted. Its energy hasn't been tested against measurement."], "structure": {"cell": {"a": 3.512, "c": 8.968}, "sites": [["La", "2d", "1/3", "2/3", 0.3295], ["Y", "1a", 0, 0, 0], ["O", "1b", 0, 0, 0.5], ["O", "2d", "1/3", "2/3", 0.8687]], "relaxed_in": "r²SCAN", "starting_structure": "a calculated one from the Open Quantum Materials Database"}, "values": {"unscreened_plasma_energy_of_free_electrons_eV": 4.68, "least_unscreened_plasma_energy_over_polarisations_eV": 4.57, "polarisation_of_plasmon_and_onset": "none, as they are those of the mean ε", "lowest_plasmon_eV": 13.64, "interband_onset_eV": null, "reflectance_percent": {"450 nm": 44, "550 nm": 74, "633 nm": 75, "650 nm": 75}, "permittivity_at_633_nm": {"ε1": -8.9, "ε2": 5.0}, "interband_ε2": {"0.5 eV": 64, "0.75 eV": 51, "1 eV": 23, "1.25 eV": 14, "1.5 eV": 8.7, "2 eV": 4.4, "3 eV": 2.1, "5 eV": 1.1}, "plasmonic_quality_−ε1/ε2_at_633_nm": 1.8, "colour_CIELAB": {"L*": 88, "a*": -9, "b*": 24, "C*": 26}, "sunlight_absorbed_by_an_opaque_piece_percent": 28, "daylight_through_a_10_nm_film_percent": 64, "width_of_hyperbolic_range_eV": 0.0, "absorption_of_a_small_sphere_in_water_um2_per_um3": {"400 to 700 nm": 60, "700 to 1350 nm": 4.9}, "mean_interband_ε2_from_800_to_2500_nm": 31}, "ground_state": {"method": "r²SCAN", "program": "dft", "energy_above_hull_meV_per_atom": 65, "magnetic_order": "none"}, "notes_on_the_results": {"notes": ["The free electrons' plasma energy is 4.68 eV (4.6 across c and 4.9 along c). The mean ε₁ first rises through zero at 3.02 eV, but with an ε₂ of 2.2 that is too damped to count as a plasmon. With such a loss a zero counts only if its width is under a fifth of its energy, and this one's width is 1.03 eV. The lowest zero that is sharp, or has little loss, is the plasmon at 13.64 eV. By axis, the lowest plasmons are: none under 8 eV (a zero at 3.60 eV is too damped) across c and 2.90 eV along c.", "Up to 8 eV, the mean ε₂ of the transitions between bands has local peaks of 70 at 0.6 eV and 2.9 at 3.2 eV. It is already over 1 at 0.3 eV, the lowest energy that is looked at, so no onset is given. A clear window, in which it stays under 1 just above the plasmon, is looked for only where the plasmon lies under 5 eV.", "Between 0.5 and 5 eV, a small sphere of it in water absorbs with its most prominent peak at 2.56 eV, where its cross-section for each volume is 138 μm² per μm³ and ε is −3.5 + 1.9i for the polarisation that absorbs most. The sphere's plasmon needs ε₁ near −3.5 and a small ε₂.", "From 2.90 eV to 3.59 eV, ε₁ is negative for one polarisation and positive for another. But to count as hyperbolic it has to be larger in size than ε₂ in both, and no such range is 0.05 eV wide. Within that stretch it comes nearest at 2.96 eV, where ε is −0.63 + 2.4i across c and 0.40 + 1.4i along c."]}, "run_times": {"this_property": ["r²SCAN single point with independent-particle optics (6 atoms, 576 k-points, 59 empty bands): 21 min on 4 vCPUs (AMD EPYC)."]}}